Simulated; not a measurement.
{"formula": "EuAgP", "space_group": "P6_3/mmc", "property": "phonon-limited electrical resistivity", "method": {"name": "An attempt at harmonic phonons and their coupling to each spin's electrons by linear response in PBEsol, without spin–orbit coupling, and then at the Boltzmann equation with the spins held as they came out, whose result our own script scales to the converged plasma energies", "program": "dft"}, "notes": ["Magnons and disorder of the spins are left out. They add to the resistivity and mix the two spins' currents, the more so the nearer the ordering temperature is, which isn't calculated here. PBEsol treats the f electrons of Eu as ordinary band electrons, which is wrong where they are nearly localised.", "These numbers are for spins that are held in order, which can itself make directions differ. If the real crystal orders only below 300 K, or not at all, then at 300 K its current isn't polarised, and any disordered moments may scatter more than the phonons do.", "It's in PBEsol since we don't run r²SCAN's linear response on magnets.", "The remaining notes are on the crystal's structure and ground state.", "r²SCAN can make the volume of a compound of divalent Eu 5% too small.", "r²SCAN can choose the wrong magnetic order in a metal."], "caution": "Some of these results are doubtful; see the notes after them.", "structure": {"cell": {"a": 4.375, "c": 8.009}, "sites": [["Eu", "2a", 0, 0, 0], ["Ag", "2c", "1/3", "2/3", 0.25], ["P", "2d", "1/3", "2/3", 0.75]], "relaxed_in": "r²SCAN", "starting_structure": "a measured one from the Crystallography Open Database"}, "values": {"resistivity_300K_microohm_cm": null}, "ground_state": {"method": "r²SCAN", "program": "dft", "energy_above_hull_meV_per_atom": 0, "magnetic_order": "ferromagnetic"}, "notes_on_the_results": {"notes": ["No value is given. It is a semimetal or a poor metal, with a plasma energy of 1.48 eV and 0.29 states per eV per atom in PBEsol for both spins together, whose few or slow carriers depend too much on the functional and the mesh.", "Its Fermi surface has features that are too fine for the mesh. The run's numbers follow all the same. They may be far off.", "The DFT code relaxed the crystal again in PBEsol, starting from the ground state's magnetic order, where its volume is 5.4% smaller. The moments within its atoms' spheres are 2% below the ground state's, and its net moment is 7.00 μB per formula unit, against the ground state's 7.00. Linear response gave its harmonic phonons and their coupling to each spin's electrons, on a mesh that stands for a supercell 13 Å wide.", "With the spins held as they came out, the Boltzmann equation gives a perfect crystal 102 μΩ cm from phonons at 300 K, as the inverse of its mean conductivity. It is 78.1 in the plane of a and b, and 261 along c. The mean free path, weighted by the current, comes out at 696 nm, far over the 4.69 that λ_tr and the carriers' speeds give, so it isn't among the values. A few carriers with next to nowhere to scatter to probably swamp its mean, and may make the resistivity too low.", "Carriers, in PBEsol: those of the majority spin have a plasma energy of 1.48 eV and 0.29 states per eV per atom, with λ = 0.21 and λ_tr = 0.22. Those of the minority have next to no states at the Fermi level. λ_tr counts each collision by how much it turns the current.", "By Ziman's formula, each spin's conductivity goes as its plasma energy squared over λ_tr. If only phonons scatter, and no collision flips a spin, the current's spin polarisation is then +100%.", "By Drude's formula, the resistivity is scaled from the plasma energies on the Fermi surface's mesh to the converged ones. On half as many points along each axis of that mesh, it differs by up to 74%. For any spin that carries much of the current, the full mesh's density of states is within 3% of the converged one. The phonons' own mesh wasn't refined. At q = (0.5, 0, 0) and q = (0.5, 0, 0.5) in the reciprocal axes of the cell that is given, where a distortion would double the primitive cell, the phonons are merely interpolated, so an instability there could be missed.", "The remaining notes are on the crystal's structure and ground state.", "r²SCAN puts europium's filled 4f states too high, which often closes a gap, and then makes its magnetic order unreliable. In that functional the crystal's electrons nearly fill whole bands, so the real one may well be a semiconductor."], "on_the_method": {"known_error": "It leaves out magnons and disorder of the spins, and in our tests it gave 0.24 to 0.79 times the measured resistivities of seven magnets that are ordered at 300 K, and Fe's current a polarisation of 21%, against 77% measured in a film (arXiv:2412.20531), but no crystal in those tests has f electrons among its bands. Those runs had passed the checks that this one failed."}}, "run_times": {"this_property": ["PBEsol single point, 2 runs (6 atoms, spin-polarised): 7 s (81 k-points) and 20 s (1,008 k-points) on 4 vCPUs (Intel Xeon).", "PBEsol relaxation (6 atoms, 405 k-points, spin-polarised, 6 steps): 12 s on 4 vCPUs (Intel Xeon).", "PBEsol DFPT electron–phonon coupling with its ground state and Boltzmann resistivity (6 atoms, 486 k-points, 18-point q-mesh, 9,216-point fine k- and q-mesh, spin-polarised): 18 min on 60 vCPUs (Intel Xeon).", "Together these used 19 vCPU-hours."]}}